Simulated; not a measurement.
{"formula": "CdMn2O4", "space_group": "I4_1/amd", "property": "orbital make-up of the electronic states", "method": {"name": "r²SCAN+U (U = 1.7 eV on Mn), with Löwdin's projections of the states", "program": "our DFT code", "known_error": "In our tests on eleven compounds of Cr to Ni, VASP's U, which acts on other orbitals than our DFT code's, gave the d states 1 to 9 points more of the valence edge, in one made the lowest empty state another band's, and moved the d states' centre up by up to 0.4 eV and the anion's p down by up to 0.6 in the five where those were compared, while another choice of orbitals often changes a share by 10 to 60% of itself."}, "notes": ["Our DFT code projects the states on free atoms' orbitals, made orthogonal by Löwdin's method, and our own script averages over energy, so counts and shares are approximate.", "A shell's centre is the mean energy of the middle 80% of its filled states, over all its element's atoms, and its marks are the means around their 10% and 90% points. Its count includes its share of the bonds, so a formally empty shell has one too.", "What a shell has below the lowest energy that is counted, as in the 2s bands of N, O and F, is left out, so its count can be short.", "In our tests against measurement (in arXiv:1505.05245 and arXiv:2007.11150), r²SCAN put the d states of Zn and Cd 1.6 to 3.2 eV too high.", "Energies are from the valence-band top, and states are counted down to −12 eV, or −17 for Cd 4d. A shell may have gaps between its marks, so its centre is a mean and needn't be a level. Weight in a distant band can pull a mark far out, and the centre too.", "The U lowers the filled states of the shell that it acts on and raises the empty ones, so these figures depend on its size.", "The shares of the highest filled and the lowest empty state are means over any states that are degenerate with them. Those within 0.3 eV can differ, since a flatter band nearby can outweigh that state.", "The rest of the states lies in shells that aren't named, such as most elements' outer s, or in no orbital, as between the atoms. Most metals' empty p shells aren't projected on, so their neighbours' counts and shares take in part of that weight.", "The remaining notes are on the crystal's structure and ground state.", "In our tests on oxides, the gap in r²SCAN with a U missed measured ones by 0.5 eV on average, and was about as often too wide as too narrow.", "r²SCAN+U can choose the wrong magnetic order, or give one to a crystal that really has none."], "caution": "The crystal's structure or ground state is in some doubt; see the notes after the results.", "values": {"filled_shells": {"Cd 4d": {"electrons_per_atom": 9.9, "centre_eV": -7.34, "lower_mark_eV": -7.7, "upper_mark_eV": -5.1}, "Mn 3d": {"electrons_per_atom": 4.9, "centre_eV": -3.59, "lower_mark_eV": -5.7, "upper_mark_eV": -1.1}, "O 2p": {"electrons_per_atom": 5.2, "centre_eV": -3.41, "lower_mark_eV": -6.1, "upper_mark_eV": -1.3}}, "shares_within_0.3_eV_of_the_valence_band_top_percent": {"O 2p": 54, "Mn 3d": 40, "Cd 4d": 1, "the rest": 4}, "shares_within_0.3_eV_of_the_conduction_band_bottom_percent": {"Mn 3d": 53, "O 2p": 32, "the rest": 15}, "shares_of_the_highest_filled_state_percent": {"O 2p": 57, "Mn 3d": 39, "Cd 4d": 1, "the rest": 3}, "shares_of_the_lowest_empty_state_percent": {"Mn 3d": 52, "O 2p": 29, "Cd 4d": 1, "the rest": 18}}, "structure": {"origin_choice": 2, "cell": {"a": 5.837, "c": 9.866}, "sites": [["Cd", "4a", 0, 0.75, 0.125], ["Mn", "8d", 0, 0, 0.5], ["O", "16h", 0, 0.0335, 0.2656]], "relaxed_in": "r²SCAN+U (U = 1.7 eV on Mn)", "starting_structure": "a calculated one from the Materials Project"}, "ground_state": {"method": "r²SCAN+U", "program": "our DFT code", "energy_above_hull_meV_per_atom": 0, "magnetic_order": "antiferromagnetic"}, "notes_on_the_results": {"notes": ["The remaining notes are on the crystal's structure and ground state.", "Learned potentials relaxed some other structures of this formula and put them higher, and DFT didn't calculate them, so one may still be lower.", "In its magnetic order, a distortion strains the crystal by up to 0.6%, which is averaged out in the structure that is given.", "The electrons with a U may settle in several states, and this is the lowest that a search found in this cell."]}, "run_times": {"this_property": ["Our DFT code, r²SCAN+U single point with density of states (14 atoms, 5×5×5 k-mesh, 11×11×11 k-mesh for the density of states, spin-polarised): 65 s on 16 vCPUs (AMD EPYC)."]}}